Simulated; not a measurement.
{"formula": "LaFeZr2N4", "space_group": "Cmcm", "property": "Bader charges", "method": {"name": "r²SCAN, with Bader's analysis of the density", "program": "our DFT code", "known_error": "In our tests on over 100 crystals, our DFT code's and VASP's mean charges of an element differed by 0.01 e in the median, and by about 0.3 e at most, in perchlorates, where our DFT code's match a calculation with all the electrons."}, "notes": ["Sites are numbered by element in the order of the structure's list, and are given only where an element's atoms differ by 0.05 e or more.", "A Bader charge is not an oxidation state: in a salt it's usually smaller, and in an alloy it also counts how the atoms share the space.", "Our own script averages the atoms' charges, and gives any maximum of the density on a bond between two like atoms of a non-metal or metalloid to those atoms.", "Electrons between the atoms, as in an electride, count as an atom's unless the density has a maximum there.", "The remaining notes are on the crystal's structure and ground state.", "r²SCAN can give a metal moments that are too large, or that the real one lacks, and can choose the wrong order.", "r²SCAN puts the magnetic metals Cr, Fe and Co too low in energy beside many of their compounds, so this crystal's energy above the hull may be too high."], "caution": "The crystal's structure or ground state is in some doubt; see the notes after the results.", "values": {"mean_charges_e": {"La": 1.79, "Fe": 0.88, "Zr": 2.18, "N": -1.76}, "charges_of_unlike_sites_e": {"N1": -1.84, "N2": -1.68, "N3": -1.75}, "mean_basin_volumes_Å3": {"La": 18.2, "Fe": 9.5, "Zr": 11.3, "N": 13.2}}, "structure": {"cell": {"a": 3.31, "b": 11.16, "c": 11.175}, "sites": [["La", "4c", 0, 0.1023, 0.25], ["Fe", "4c", 0, 0.8397, 0.25], ["Zr", "8f", 0, 0.367, 0.0499], ["N", "4a", 0, 0, 0], ["N", "4c", 0, 0.4342, 0.25], ["N", "8f", 0, 0.2651, 0.6117]], "relaxed_in": "r²SCAN", "starting_structure": "a calculated one from the Alexandria database"}, "ground_state": {"method": "r²SCAN", "program": "our DFT code", "energy_above_hull_meV_per_atom": 52, "magnetic_order": "antiferromagnetic"}, "notes_on_the_results": {"notes": ["The remaining notes are on the crystal's structure and ground state.", "A non-collinear magnetic order, of which none was calculated, is likely to be lower.", "In its magnetic order, a distortion strains the crystal by up to 0.2% and shifts atoms by up to 0.02 Å, which is averaged out in the structure that is given."]}, "run_times": {"this_property": ["Our DFT code, r²SCAN single point with Bader charges (32 atoms, 320 k-points, spin-polarised): 2.1 min on 16 vCPUs (AMD EPYC)."]}}